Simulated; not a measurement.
{"formula": "KAgP2O6", "space_group": "P2_1/c", "property": "effective masses", "method": {"name": "r²SCAN without spin–orbit coupling or phonons, as the bare bands' conductivity masses, averaged over each edge's carriers at 300 K", "program": "The DFT code and BoltzTraP2 26.3.1", "known_error": "We have no test on bands as narrow as its holes', whose masses depend strongly on the functional, and whose real carriers often hop as small polarons, while in our tests the electrons' masses of 12 semiconductors were 8% off HSE06's."}, "notes": ["A carrier's mass is the harmonic mean over directions.", "The distance to the next band is the least at one k-point, among the states within 0.1 eV of the edge.", "A density-of-states mass gives the effective density of states at 300 K, and can lie under the conductivity mass where a band isn't parabolic.", "Values are capped at 50 mₑ. A heavier mass is only rough, and the interpolation's noise can make it far too light.", "The remaining notes are on the crystal's structure and ground state.", "r²SCAN puts Cu's and Ag's filled d levels too high, so such a compound's gap is typically 0.8 to 1.5 eV too narrow, and can close."], "values": {"electron_mass_mₑ": 0.56, "electron_masses_by_direction_mₑ": {"along b": 0.54, "at 3° from [101]": 0.56, "at 10° from [10−1]": 0.59}, "electron_density_of_states_mass_mₑ": 0.55, "effective_density_of_conduction_states_at_300_K_per_cm3": 1e+19, "conduction_bottom_at": "Γ", "distance_to_the_next_conduction_band_eV": 0.64, "hole_mass_mₑ": 15, "hole_masses_by_direction_mₑ": {"at 24° from [101]": 9.1, "along b": 12, "at 11° from [10−1]": "over 50"}, "hole_density_of_states_mass_mₑ": 13, "effective_density_of_valence_states_at_300_K_per_cm3": 1.2e+21, "valence_top_at": "Γ", "distance_to_the_next_valence_band_eV": 0.0}, "structure": {"cell": {"a": 6.007, "b": 13.156, "c": 7.502, "beta": 94.71}, "sites": [["K", "4e", 0.2047, 0.1715, 0.2689], ["Ag", "4e", 0.311, 0.0264, 0.6925], ["P", "4e", 0.187, 0.6313, 0.8505], ["P", "4e", 0.3498, 0.674, 0.4953], ["O", "4e", 0.0393, 0.1518, 0.5898], ["O", "4e", 0.177, 0.6718, 0.6478], ["O", "4e", 0.2369, 0.6245, 0.3339], ["O", "4e", 0.2849, 0.527, 0.8631], ["O", "4e", 0.3675, 0.7051, 0.9559], ["O", "4e", 0.4206, 0.1449, 0.9341]], "relaxed_in": "r²SCAN", "starting_structure": "a measured one from the Crystallography Open Database"}, "ground_state": {"method": "r²SCAN", "program": "dft", "energy_above_hull_meV_per_atom": 0, "magnetic_order": "none"}, "notes_on_the_results": {"notes": ["Holes, whose edge lies at Γ: 9.07 mₑ at 24° from [101], 12.3 along b and 140 at 11° from [10−1], with a harmonic mean of 15.1. Their density-of-states mass, with all bands and valleys, is 13.3 mₑ. At the edge's own wavevector, the next band lies 0.09 eV lower. Among the states within 0.1 eV of the edge, that vertical distance falls to zero.", "The interpolation failed our checks on a uniform k-mesh of 108 points, so these masses are from one of 240, with any finer points near the band edges."]}, "run_times": {"this_property": ["r²SCAN single point with band energies, 13 runs (40 atoms, 18 k-points): from 22 s (bands at 38 k-points) to 1.9 min (bands at 320 k-points) on 16 vCPUs (AMD EPYC), summing to 14 min.", "r²SCAN single point with band energies, 2 runs (40 atoms, 18 k-points, bands at 1 k-point): 18 to 20 s each on 4 vCPUs (AMD EPYC).", "BoltzTraP2, band interpolation and Boltzmann transport (40 atoms, 10 bands, 393 irreducible k-points): 17 s on 4 vCPUs (AMD EPYC).", "BoltzTraP2, band interpolation and Boltzmann transport (40 atoms, 10 bands, 1,459 irreducible k-points): 74 s on 32 vCPUs (AMD EPYC).", "Together these used 4.5 vCPU-hours."]}}